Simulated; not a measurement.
{"case": "N in place of Ge at the interface of NiGe(101) on Ge(111)", "method": "The results below are calculated by density functional theory, and not measured. Each follows the name of its functional. The learned potential PET-MAD relaxed 269 starting structures. From its lowest, undistorted sites and displacements of the best, r²SCAN in our DFT code (PAW, 500 eV, Gaussian smearing of 0.1 eV) relaxed 34 to 0.02 eV/Å on a shifted 3×3 k-mesh, and gave the listed sites' values on 6×5. The slab has a dipole correction. Its two ends are held, at the distance that PET-MAD's relaxation or else the clean cell gave, unless r²SCAN's stress across it was over 0.3 GPa and so reset that. HSE06, also in our DFT code, ran on the whole cell at r²SCAN's structures. Its value is its difference from r²SCAN on 2×2, added to r²SCAN's. Taking that on 2×2 with another shift instead moves the energies and shifts that are given by up to 0.13 eV. For 1 of HSE06's sites our DFT code warned that a state with a gap or unpaired electrons might lie lower, which wasn't pursued. Band edges are the bulk crystal's in the same functional, placed in the cell by the potential at its atoms. For the lower density, only each region's lowest site, and any undistorted rival of a distorted one, were relaxed again by r²SCAN in a wider cell, with spin where they had it and values on 3×3. The meshes leave a change of under about 0.03 eV between the densities unresolved. A site has spin only where a moment is given. Nothing has spin–orbit coupling.", "check_against_measurements": "This method failed its check against measurements: r²SCAN missed 14 segregation and partition energies at silicides and germanides by 0.46 eV (root mean square), against 0.28 eV for guessing zero, though nearly all of those rest on one study each and about half weren't at equilibrium. Its shifts at the lowest site missed 22 measured changes in the effective barrier, mostly at unknown densities of dopant, by 0.26 eV, against 0.29 eV for guessing no change, and had the right sign for only 11 of the 15 that were 0.1 eV or more. No measurement tested the segregation energy from the semiconductor's interior, which site is lowest, the barriers themselves, or any value in HSE06 or at the lower density.", "numerical_checks": "In 24 cases at contacts, r²SCAN single points in VASP came within 0.08 eV of our DFT code's for one segregation energy each and any shift, and a finer k-mesh moved those by up to 0.04 eV. A longer search found no lower site for that energy but for a form of Se in Si that only a dense sheet can take. A slab thinner by a fifth moved four dopants' energies at one contact by up to 0.07 eV from the semiconductor's interior and 0.13 eV from the metal's.", "limits": "This is one ordered interface at 0 K, with one dopant atom in each cell. It has no steps, dislocations, vacancies, clusters or second phases, which can dominate a real sample, and nothing tests whether so much of the dopant would dissolve.", "interface": "Calculated figures here are r²SCAN's, unless another method is named. NiGe (MnP type, space group Pnma, with a = 5.31, b = 3.45 and c = 5.80 Å before straining) is laid with its (101) face on Ge(111), and its [1 0 −1] direction along the semiconductor's [1 0 −1]. The semiconductor has r²SCAN's own lattice, and the contact is strained to fit it, by +2.0% along that direction and +0.7% across it. That leaves it under a mean tension of 2.8 GPa, which a relaxed film lacks. That stress lowers a dopant's energy inside the contact by about 0.09 eV for each 5 Å³ that it adds, and does the opposite for one that shrinks the crystal. This orientation was picked because it fits a small cell, and needn't be the one in which a real film grows. The Ge ends in a plane of 4 Ge. The next plane has 4 Ge, and the one over it 4 Ni and 2 Ge. At the interface, 3 Ge lie off the contact's own sites, and are counted with it. The bonds from the semiconductor to the contact, up to 1.2 times the sum of the covalent radii, are 4 Ge–Ge of 2.43 to 2.53 Å. The slab has 30 Å of the semiconductor under 16 Å of the contact. The contact's far face is held on the strained crystal's sites, and is bare. Hydrogen closes every bond of the semiconductor's far face. The learned potential PET-MAD searched over where each crystal ends and how the two lie, with single atoms of Ni and Ge added or removed, and r²SCAN relaxed 10 of its lowest structures. The lowest of those was taken. Short anneals with that potential then found no lower arrangement of the same atoms, and in r²SCAN another is only 0.17 eV higher. The search may have missed a lower structure, and kept only abrupt ones, so any mixing or further reaction of the two crystals is left out. The structure wasn't compared with a measured one.", "definitions": "The segregation energy is that of the cell with N on the lowest site found at the interface, less that with it on the lowest found in one side's interior, both in place of Ge. It is negative where the dopant prefers the interface, which reaches from about 4.8 Å under the boundary to 3.7 Å over it. The boundary is the height at which Ge, below, meets NiGe. The energies in sites count from that lowest site at the interface. Every cell is neutral and has one dopant, so in an interior too the dopants form a sheet. Its carriers can pass to the other side, 1 to 2 nm away, so that reference isn't a bulk crystal's at a set Fermi level. The shift is the doped cell's barrier for electrons less the clean cell's, from the electrostatic potential at the deep atoms of each side, so that it includes any band bending in the first 1 to 2 nm. The barrier for holes changes by as much the other way. A barrier lies between the Fermi level and a band edge of bulk Ge, and is negative where the Fermi level is in that band. N was also tried in place of Ni or as an interstitial, with DFT only where the potential put that near the lowest. Sites that replace different atoms are compared at the chemical potentials that the crystals Ge and NiGe set.", "warnings": ["HSE06 had a coarse k-mesh here, on which other contacts' shifts were up to about 0.1 eV off.", "Some of these results are doubtful; see the notes after them."], "dopant_density_in_1e14_per_cm2": 1.79, "segregation_energy_eV": {"from the interior of Ge": {"r2SCAN": -2.1, "HSE06": -2.15}, "from the interior of NiGe": {"r2SCAN": -1.97, "HSE06": -2.56}}, "electron_barrier_shift_eV": {"r2SCAN": 0.09, "HSE06": 0.15}, "lowest_site_at_the_interface": {"relaxed_in": "r2SCAN", "place": "the first atomic layer of NiGe", "sort": "in place of Ge", "height_over_the_boundary_A": 1.0, "neighbours": "2 Ge at 1.87 to 1.89 Å and 1 Ni at 1.95 Å", "replaces_atom": 87}, "partition_energy_eV": {"inside NiGe less inside Ge": {"r2SCAN": -0.13, "HSE06": 0.41}}, "barriers_eV": {"r2SCAN": {"clean": {"for electrons": 0.25, "for holes": 0.11}, "doped": {"for electrons": 0.34, "for holes": 0.02}}, "HSE06": {"clean": {"for electrons": 0.46, "for holes": 0.29}, "doped": {"for electrons": 0.61, "for holes": 0.14}}}, "at_a_lower_density_in_r2SCAN": {"dopant_density_in_1e14_per_cm2": 0.9, "segregation_energy_eV": {"from the interior of Ge": -2.11, "from the interior of NiGe": -1.84}, "electron_barrier_shift_eV": 0.05, "neighbours_at_the_interface": "2 Ge at 1.87 to 1.90 Å and 1 Ni at 1.97 Å"}, "over_all_sorts_of_site_in_r2SCAN": {"lowest_sort": {"at the interface": "as an interstitial", "inside Ge": "in place of Ge", "inside NiGe": "in place of Ni"}, "segregation_energy_eV": {"from the interior of Ge": -2.15, "from the interior of NiGe": -1.15}, "electron_barrier_shift_eV": 0.05}, "sites": [{"relaxed_in": "r2SCAN", "place": "the interior of Ge", "sort": "in place of Ge", "height_over_the_boundary_A": -15.2, "neighbours": "4 Ge at 2.06 to 2.17 Å", "replaces_atom": 33, "counts_as_the_interface": false, "energy_eV": {"r2SCAN": 2.1, "HSE06": 2.15}, "raises_the_upper_ends_levels_against_the_lowers_by_eV": {"r2SCAN": 0.1}}, {"relaxed_in": "r2SCAN", "place": "the sixth atomic layer of Ge", "sort": "in place of Ge", "height_over_the_boundary_A": -8.6, "neighbours": "4 Ge at 2.06 to 2.15 Å", "replaces_atom": 49, "counts_as_the_interface": false, "energy_eV": {"r2SCAN": 2.02}, "raises_the_upper_ends_levels_against_the_lowers_by_eV": {"r2SCAN": 0.11}}, {"relaxed_in": "r2SCAN", "place": "the third atomic layer of Ge", "sort": "in place of Ge", "height_over_the_boundary_A": -4.6, "neighbours": "4 Ge at 2.05 to 2.14 Å", "replaces_atom": 52, "counts_as_the_interface": true, "energy_eV": {"r2SCAN": 1.76, "HSE06": 1.8}, "electron_barrier_shift_eV": {"r2SCAN": -0.08, "HSE06": -0.13}}, {"relaxed_in": "r2SCAN", "place": "the first atomic layer of Ge", "sort": "in place of Ge", "height_over_the_boundary_A": -1.2, "neighbours": "3 Ge at 1.91 to 1.93 Å", "replaces_atom": 112, "moved_off_that_site_A": 0.9, "largest_move_of_another_atom_A": 0.6, "counts_as_the_interface": true, "energy_eV": {"r2SCAN": 1.06}, "electron_barrier_shift_eV": {"r2SCAN": 0.08}}, {"relaxed_in": "r2SCAN", "place": "the first atomic layer of NiGe", "sort": "in place of Ge", "height_over_the_boundary_A": 0.8, "neighbours": "2 Ge at 1.83 to 1.89 Å and 1 Ni at 2.07 Å", "replaces_atom": 82, "moved_off_that_site_A": 0.8, "counts_as_the_interface": true, "energy_eV": {"r2SCAN": 1.02}, "electron_barrier_shift_eV": {"r2SCAN": 0.02}}, {"relaxed_in": "r2SCAN", "place": "the first atomic layer of NiGe", "sort": "in place of Ge", "height_over_the_boundary_A": 1.0, "neighbours": "2 Ge at 1.87 to 1.89 Å and 1 Ni at 1.95 Å", "replaces_atom": 87, "counts_as_the_interface": true, "energy_eV": {"r2SCAN": 0.0, "HSE06": 0.0}, "electron_barrier_shift_eV": {"r2SCAN": 0.09, "HSE06": 0.15}}, {"relaxed_in": "r2SCAN", "place": "the interface", "sort": "in place of Ge", "height_over_the_boundary_A": 1.0, "neighbours": "2 Ge at 1.85 to 1.86 Å and 1 Ni at 1.95 Å", "replaces_atom": 85, "moved_off_that_site_A": 1.4, "largest_move_of_another_atom_A": 0.6, "counts_as_the_interface": true, "energy_eV": {"r2SCAN": 0.59}, "electron_barrier_shift_eV": {"r2SCAN": 0.09}}, {"relaxed_in": "r2SCAN", "place": "the first atomic layer of NiGe", "sort": "in place of Ge", "height_over_the_boundary_A": 1.2, "neighbours": "3 Ge at 1.94 to 2.09 Å and 1 Ni at 1.99 Å", "replaces_atom": 85, "moved_off_that_site_A": 1.0, "counts_as_the_interface": true, "energy_eV": {"r2SCAN": 0.49}, "electron_barrier_shift_eV": {"r2SCAN": 0.04}}, {"relaxed_in": "r2SCAN", "place": "the interface", "sort": "as an interstitial", "height_over_the_boundary_A": 1.6, "neighbours": "3 Ge at 1.90 to 2.01 Å and 1 Ni at 1.99 Å", "counts_as_the_interface": true, "energy_eV": {"r2SCAN": -0.05, "HSE06": -0.07}, "electron_barrier_shift_eV": {"r2SCAN": 0.05, "HSE06": 0.07}}, {"relaxed_in": "r2SCAN", "place": "the interface", "sort": "in place of Ni", "height_over_the_boundary_A": 1.8, "neighbours": "4 Ge at 1.96 to 2.15 Å", "replaces_atom": 100, "moved_off_that_site_A": 1.7, "largest_move_of_another_atom_A": 0.9, "counts_as_the_interface": true, "energy_eV": {"r2SCAN": 0.04}, "electron_barrier_shift_eV": {"r2SCAN": -0.04}}, {"relaxed_in": "r2SCAN", "place": "the interior of NiGe", "sort": "in place of Ni", "height_over_the_boundary_A": 7.8, "neighbours": "1 Ni at 1.91 Å and 3 Ge at 1.91 to 1.96 Å", "replaces_atom": 134, "moved_off_that_site_A": 1.3, "counts_as_the_interface": false, "energy_eV": {"r2SCAN": 1.1}}, {"relaxed_in": "r2SCAN", "place": "the interior of NiGe", "sort": "in place of Ge", "height_over_the_boundary_A": 8.3, "neighbours": "5 Ni at 1.89 to 2.03 Å", "replaces_atom": 116, "moved_off_that_site_A": 0.5, "counts_as_the_interface": false, "energy_eV": {"r2SCAN": 1.97, "HSE06": 2.56}}, {"relaxed_in": "r2SCAN", "place": "the interior of NiGe", "sort": "in place of Ni", "height_over_the_boundary_A": 9.5, "neighbours": "1 Ni at 1.92 Å and 3 Ge at 1.92 to 1.96 Å", "replaces_atom": 113, "moved_off_that_site_A": 1.2, "counts_as_the_interface": false, "energy_eV": {"r2SCAN": 1.22}}], "change_in_an_electrons_potential_energy": {"about": "In r²SCAN, with the dopant on that lowest site: the median over the other atoms in slices of 4 Å, against the deep atoms of Ge.", "height_over_the_boundary_A": [-30, -26, -21, -18, -15, -10, -6, -2, 2, 6, 10, 14, 17], "eV": [0.0, 0.0, 0.0, 0.0, 0.0, 0.01, 0.03, 0.06, -0.04, -0.08, -0.08, -0.09, -0.09]}, "structures": {"about": "Cartesian positions in Å, both relaxed in r²SCAN. The doped one has the lowest site at the interface, and began from PET-MAD's relaxed structure. Atoms count from 1.", "cell": [[0.0, 6.9508, 0.0], [-8.0261, 0.0, 0.0], [0.0, 0.0, 62.732]], "boundary_z": 39.51, "held_atoms": [1, 2, 7, 8, 13, 14, 19, 20, 25, 26, 27, 28, 125, 126, 127, 128, 129, 130, 131, 132, 145, 146, 147, 148, 149, 150, 151, 152], "clean": ["Ge -0.006 2.322 8.041", "Ge -6.026 3.480 8.822", "Ge -6.026 3.482 11.270", "Ge -4.020 4.640 12.090", "Ge -4.020 4.641 14.545", "Ge -2.014 5.799 15.365", "Ge -2.013 5.797 8.042", "Ge -0.006 0.005 8.822", "Ge -0.007 0.007 11.270", "Ge -6.026 1.164 12.090", "Ge -6.027 1.165 14.545", "Ge -4.020 2.323 15.365", "Ge -4.019 2.322 8.041", "Ge -2.013 3.480 8.822", "Ge -2.013 3.482 11.270", "Ge -0.007 4.640 12.090", "Ge -0.007 4.641 14.545", "Ge -6.027 5.799 15.365", "Ge -6.026 5.797 8.043", "Ge -4.019 0.005 8.822", "Ge -4.020 0.007 11.270", "Ge -2.013 1.164 12.090", "Ge -2.014 1.165 14.545", "Ge -0.007 2.323 15.365", "H -0.006 2.323 6.500", "H -2.013 5.798 6.501", "H -4.019 2.323 6.500", "H -6.025 5.798 6.502", "Ge -2.014 5.800 17.823", "Ge -0.008 0.007 18.643", "Ge -0.009 0.008 21.101", "Ge -6.028 1.166 21.921", "Ge -6.029 1.167 24.379", "Ge -4.024 2.325 25.202", "Ge -4.026 2.326 27.661", "Ge -2.019 3.484 28.479", "Ge -2.022 3.485 30.938", "Ge -0.024 4.648 31.765", "Ge -0.035 4.649 34.227", "Ge -6.049 5.809 35.017", "Ge -4.021 2.324 17.822", "Ge -2.015 3.482 18.642", "Ge -2.015 3.483 21.100", "Ge -0.008 4.640 21.918", "Ge -0.008 4.641 24.375", "Ge -6.029 5.799 25.196", "Ge -6.030 5.801 27.653", "Ge -4.020 6.952 28.466", "Ge -4.017 6.949 30.920", "Ge -2.023 1.163 31.747", "Ge -2.025 1.165 34.204", "Ge -8.017 2.300 34.956", "Ge -6.027 5.800 17.823", "Ge -4.021 0.007 18.643", "Ge -4.021 0.008 21.102", "Ge -2.015 1.166 21.922", "Ge -2.016 1.168 24.381", "Ge -0.009 2.325 25.202", "Ge -0.009 2.327 27.662", "Ge -6.031 3.489 28.486", "Ge -6.033 3.493 30.948", "Ge -4.021 4.641 31.777", "Ge -4.027 4.644 34.248", "Ge -2.035 5.823 35.089", "Ge -0.008 2.324 17.822", "Ge -6.027 3.482 18.642", "Ge -6.027 3.483 21.099", "Ge -4.021 4.640 21.920", "Ge -4.022 4.642 24.378", "Ge -2.013 5.799 25.195", "Ge -2.012 5.799 27.651", "Ge -0.009 0.008 28.477", "Ge -0.008 0.012 30.936", "Ge -6.013 1.166 31.733", "Ge -6.000 1.164 34.180", "Ge -4.014 2.322 35.071", "Ge -6.078 5.811 37.467", "Ge -4.112 6.954 38.382", "Ge -7.964 0.063 40.927", "Ge -7.977 2.307 37.386", "Ge -6.030 3.505 38.293", "Ge -6.641 3.555 40.667", "Ge -2.027 5.845 37.581", "Ge -8.029 0.047 38.395", "Ge -4.671 0.061 40.806", "Ge -4.017 2.326 37.555", "Ge -1.082 3.547 40.487", "Ni -2.275 0.048 42.205", "Ni -6.304 1.597 42.041", "Ni -5.006 1.842 44.483", "Ni -0.967 0.069 44.593", "Ge -3.334 0.061 44.388", "Ge -0.701 1.762 42.848", "Ge -3.906 1.905 42.314", "Ge -6.565 0.069 43.839", "Ni -6.703 0.063 46.106", "Ni -2.711 1.747 46.065", "Ge -5.125 1.802 46.818", "Ge -0.359 1.810 46.152", "Ni -2.264 3.545 42.375", "Ni -6.302 5.488 42.055", "Ni -5.013 5.233 44.486", "Ni -0.892 3.533 44.528", "Ge -3.278 3.539 44.563", "Ge -0.687 5.313 42.870", "Ge -3.919 5.167 42.320", "Ge -6.562 3.535 43.627", "Ni -6.707 3.538 46.000", "Ni -2.712 5.328 46.067", "Ge -5.127 5.274 46.819", "Ge -0.361 5.267 46.146", "Ge -1.939 3.469 38.216", "Ni -1.386 1.806 48.410", "Ni -5.403 0.063 48.461", "Ge -7.751 0.062 48.330", "Ge -2.991 0.062 47.696", "Ni -3.100 0.062 49.995", "Ni -7.123 1.804 49.917", "Ni -5.828 1.801 52.296", "Ni -1.772 0.061 52.331", "Ge -4.134 0.062 52.246", "Ge -1.509 1.803 50.728", "Ge -4.775 1.804 50.064", "Ge -7.402 0.062 51.544", "Ni -7.453 0.061 53.860", "Ni -3.458 1.799 53.819", "Ni -2.141 1.799 56.191", "Ni -6.135 0.061 56.232", "Ge -0.462 0.061 56.109", "Ge -5.868 1.799 54.613", "Ge -1.105 1.799 53.941", "Ge -3.726 0.061 55.438", "Ni -1.385 5.270 48.410", "Ni -5.388 3.538 48.443", "Ge -7.731 3.538 48.306", "Ge -2.971 3.538 47.657", "Ni -3.096 3.537 49.983", "Ni -7.122 5.270 49.917", "Ni -5.828 5.273 52.295", "Ni -1.773 3.537 52.336", "Ge -4.132 3.537 52.239", "Ge -1.509 5.271 50.727", "Ge -4.775 5.271 50.064", "Ge -7.409 3.537 51.545", "Ni -7.453 3.537 53.860", "Ni -3.458 5.274 53.819", "Ni -2.141 5.274 56.191", "Ni -6.135 3.537 56.232", "Ge -0.462 3.537 56.109", "Ge -5.868 5.274 54.613", "Ge -1.105 5.274 53.941", "Ge -3.726 3.537 55.438"], "doped": ["Ge -0.006 2.322 8.322", "Ge -6.026 3.480 9.103", "Ge -6.033 3.485 11.552", "Ge -4.027 4.643 12.372", "Ge -4.033 4.647 14.829", "Ge -2.027 5.805 15.649", "Ge -2.013 5.797 8.324", "Ge -0.006 0.005 9.103", "Ge -0.013 0.010 11.552", "Ge -6.033 1.168 12.373", "Ge -6.040 1.171 14.829", "Ge -4.034 2.329 15.650", "Ge -4.019 2.322 8.322", "Ge -2.012 3.480 9.103", "Ge -2.019 3.485 11.552", "Ge -0.014 4.643 12.372", "Ge -0.020 4.647 14.829", "Ge -6.040 5.805 15.650", "Ge -6.026 5.797 8.324", "Ge -4.019 0.005 9.103", "Ge -4.026 0.010 11.552", "Ge -2.020 1.168 12.373", "Ge -2.026 1.171 14.829", "Ge -0.021 2.330 15.650", "H -0.006 2.323 6.781", "H -2.013 5.798 6.783", "H -4.019 2.323 6.781", "H -6.025 5.798 6.783", "Ge -2.033 5.808 18.108", "Ge -0.028 0.016 18.928", "Ge -0.034 0.019 21.387", "Ge -6.054 1.177 22.207", "Ge -6.061 1.181 24.665", "Ge -4.057 2.338 25.487", "Ge -4.065 2.341 27.945", "Ge -2.058 3.495 28.762", "Ge -2.068 3.493 31.217", "Ge -0.074 4.669 32.028", "Ge -0.097 4.676 34.476", "Ge -6.100 5.818 35.244", "Ge -4.040 2.333 18.108", "Ge -2.035 3.491 18.930", "Ge -2.041 3.495 21.389", "Ge -0.034 4.653 22.207", "Ge -0.040 4.656 24.666", "Ge -6.063 5.816 25.489", "Ge -6.070 5.820 27.948", "Ge -4.060 6.971 28.761", "Ge -4.063 6.968 31.216", "Ge -2.079 1.179 32.058", "Ge -2.093 1.176 34.525", "Ge -8.083 2.334 35.208", "Ge -6.046 5.809 18.108", "Ge -4.041 0.015 18.929", "Ge -4.046 0.019 21.388", "Ge -2.041 1.177 22.210", "Ge -2.047 1.181 24.669", "Ge -0.040 2.340 25.487", "Ge -0.046 2.345 27.946", "Ge -6.068 3.504 28.771", "Ge -6.075 3.511 31.232", "Ge -4.061 4.654 32.055", "Ge -4.066 4.656 34.521", "Ge -2.087 5.817 35.397", "Ge -0.027 2.333 18.109", "Ge -6.047 3.491 18.930", "Ge -6.052 3.495 21.388", "Ge -4.047 4.654 22.212", "Ge -4.052 4.658 24.672", "Ge -2.043 5.815 25.492", "Ge -2.047 5.818 27.953", "Ge -0.044 0.035 28.782", "Ge -0.046 0.046 31.248", "Ge -6.042 1.199 32.056", "Ge -6.020 1.211 34.519", "Ge -4.031 2.383 35.468", "Ge -6.139 5.800 37.669", "Ge -4.178 6.965 38.555", "Ge -7.993 0.074 41.005", "Ge -8.037 2.332 37.616", "Ge -6.119 3.510 38.547", "Ge -7.218 3.545 40.772", "Ge -2.091 5.793 37.901", "Ge -8.088 0.063 38.532", "Ge -4.912 0.042 40.882", "Ge -3.971 2.405 38.013", "N -1.072 3.527 40.544", "Ni -2.313 0.059 42.248", "Ni -6.400 1.638 42.113", "Ni -5.010 1.854 44.472", "Ni -1.011 0.062 44.658", "Ge -3.373 0.058 44.387", "Ge -0.748 1.730 42.919", "Ge -3.931 1.915 42.256", "Ge -6.584 0.060 43.876", "Ni -6.705 0.061 46.140", "Ni -2.719 1.770 46.041", "Ge -5.117 1.807 46.810", "Ge -0.368 1.819 46.165", "Ni -2.163 3.537 42.163", "Ni -6.415 5.427 42.124", "Ni -5.015 5.209 44.474", "Ni -0.922 3.536 44.519", "Ge -3.272 3.534 44.442", "Ge -0.748 5.342 42.915", "Ge -3.932 5.149 42.269", "Ge -6.589 3.530 43.649", "Ni -6.708 3.534 46.014", "Ni -2.716 5.301 46.043", "Ge -5.119 5.265 46.811", "Ge -0.365 5.254 46.162", "Ge -1.794 3.497 38.823", "Ni -1.396 1.801 48.414", "Ni -5.400 0.061 48.455", "Ge -7.755 0.061 48.349", "Ge -2.990 0.061 47.666", "Ni -3.094 0.061 49.976", "Ni -7.120 1.805 49.922", "Ni -5.823 1.801 52.295", "Ni -1.774 0.061 52.332", "Ge -4.131 0.061 52.242", "Ge -1.510 1.802 50.731", "Ge -4.771 1.800 50.061", "Ge -7.400 0.061 51.546", "Ni -7.453 0.061 53.860", "Ni -3.458 1.799 53.819", "Ni -2.141 1.799 56.191", "Ni -6.135 0.061 56.232", "Ge -0.462 0.061 56.109", "Ge -5.868 1.799 54.613", "Ge -1.105 1.799 53.941", "Ge -3.726 0.061 55.438", "Ni -1.394 5.271 48.414", "Ni -5.393 3.535 48.449", "Ge -7.737 3.535 48.309", "Ge -2.976 3.536 47.652", "Ni -3.094 3.537 49.978", "Ni -7.120 5.267 49.921", "Ni -5.824 5.272 52.295", "Ni -1.773 3.537 52.336", "Ge -4.129 3.537 52.239", "Ge -1.510 5.271 50.731", "Ge -4.772 5.272 50.061", "Ge -7.407 3.536 51.549", "Ni -7.453 3.537 53.860", "Ni -3.458 5.274 53.819", "Ni -2.141 5.274 56.191", "Ni -6.135 3.537 56.232", "Ge -0.462 3.537 56.109", "Ge -5.868 5.274 54.613", "Ge -1.105 5.274 53.941", "Ge -3.726 3.537 55.438"]}, "notes_on_the_results": {"warnings": ["In r²SCAN the Fermi level of the doped cell lies at or past a band edge of Ge. Carriers then limit the shift, which depends on the method's gap and the slab's thickness.", "Inside NiGe, r²SCAN puts N 0.87 eV lower in place of Ni, so the main value from there isn't counted from its lowest site."]}, "run_times": ["r²SCAN relaxation in our DFT code, 45 runs (152 to 153 atoms): 398 to 1,084 s each on 16 vCPUs (AMD EPYC).", "search of the dopant's sites with the learned potential PET-MAD (152 atoms): 668 s on 16 vCPUs (AMD EPYC).", "r²SCAN single point in our DFT code, 14 runs (2 to 153 atoms): 5 to 219 s each on 16 vCPUs (AMD EPYC).", "r²SCAN single point in our DFT code, 21 runs (152 to 304 atoms): 218 to 563 s each on 32 vCPUs (AMD EPYC).", "HSE06 single point in our DFT code, 12 runs (152 to 153 atoms): 239 to 471 s each on 32 vCPUs (AMD EPYC).", "HSE06 single point in our DFT code (2 atoms): 7 s on 16 vCPUs (AMD EPYC).", "r²SCAN relaxation in our DFT code, 4 runs (304 atoms): 616 to 1,063 s each on 32 vCPUs (AMD EPYC).", "r²SCAN band edges of a bulk crystal in our DFT code, 2 runs (2 atoms): 6 to 7 s each on 16 vCPUs (AMD EPYC).", "HSE06 band edges of a bulk crystal in our DFT code (2 atoms): 9 s on 16 vCPUs (AMD EPYC)."]}